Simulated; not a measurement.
{"series": "cyclo[C(CO)CHCHCHCH]* → cyclo[CCHCHCHCH]* + CO*, on the clean faces of conductors", "what_changes": "the face", "about": "These values are gathered from the members' own records, and the series may have further members that aren't given here. A pair of members is compared in the methods that have both. The methods disagree on it if two put it in opposite orders, each by more than any stated margin, and it's otherwise too close to tell if one is within that margin. Signs are counted likewise. A percentage is null where the mean size is within the margin. Agreement between methods doesn't show that they're right.", "quantities": [{"quantity": "the reaction's energy, in eV", "methods_and_checks": ["Plane-wave PAW DFT. rev-vdW-DF2 made the structures and vibrations, from starts that learned potentials proposed, and r²SCAN+rVV10, optB88-vdW and RPBE are single points on those structures. optB88-vdW is close kin to rev-vdW-DF2, so their agreement shows little, and RPBE has no dispersion, so it binds large fragments too weakly. A star marks what is adsorbed. Each fragment is alone in its cell on a clean face, where a film that grows is crowded and rough. Energies are electronic, with no zero-point energy unless they say so. Against 9 binding energies of H, O and small molecules on Ru, Rh and Ir, derived from measurements, the mean absolute error was 0.33 eV (29% of the mean size) in rev-vdW-DF2, 0.49 (43%) in r²SCAN+rVV10, 0.33 (29%) in optB88-vdW and 0.29 (25%) in RPBE. In rev-vdW-DF2, all of them were too strong. RPBE's error is mostly that of NH₃ and two alkanes, which it binds too weakly or not at all. In rev-vdW-DF2, 7 differences between them of over 0.2 eV (0.61 on average) were 25% off, and 100% had the right sign. So rev-vdW-DF2 missed our pass mark (0.2 eV and 25%, with differences under 50% off and 85% right in sign). Trends between faces are barely tested. No measured case had a halogen, a precursor or a large ligand, or was on Mo or a compound."], "members": [{"member": "Ir(100)", "rev-vdW-DF2": -0.5, "r²SCAN+rVV10": -0.61, "optB88-vdW": -0.53, "RPBE": -0.59}, {"member": "Rh(100)", "rev-vdW-DF2": -0.12, "r²SCAN+rVV10": -0.2, "optB88-vdW": -0.14, "RPBE": -0.13}, {"member": "Rh(211)", "rev-vdW-DF2": -0.65, "r²SCAN+rVV10": -0.81, "optB88-vdW": -0.62, "RPBE": -0.57}], "agreement": {"margin": 0.05, "all methods but RPBE": {"on_each_member's_sign": {"agree": 3, "disagree": 0}, "on_each_pair's_order": {"agree": 3, "disagree": 0}}, "all methods": {"on_each_member's_sign": {"agree": 3, "disagree": 0}, "on_each_pair's_order": {"agree": 2, "disagree": 0, "too_close_to_tell": 1}}, "r²SCAN+rVV10 against rev-vdW-DF2": {"on_each_member's_sign": {"agree": 3, "disagree": 0}, "on_each_pair's_order": {"agree": 3, "disagree": 0}, "mean_difference": -0.117, "mean_absolute_difference_as_percent_of_the_mean_size": 27.6, "mean_absolute_difference_in_changes_between_members_as_percent_of_their_mean_size": 15.1}, "optB88-vdW against rev-vdW-DF2": {"on_each_member's_sign": {"agree": 3, "disagree": 0}, "on_each_pair's_order": {"agree": 3, "disagree": 0}, "mean_difference": -0.00667, "mean_absolute_difference_as_percent_of_the_mean_size": 6.3, "mean_absolute_difference_in_changes_between_members_as_percent_of_their_mean_size": 11.3}, "RPBE against rev-vdW-DF2": {"on_each_member's_sign": {"agree": 3, "disagree": 0}, "on_each_pair's_order": {"agree": 2, "disagree": 0, "too_close_to_tell": 1}, "mean_difference": -0.00667, "mean_absolute_difference_as_percent_of_the_mean_size": 14.2, "mean_absolute_difference_in_changes_between_members_as_percent_of_their_mean_size": 32.1}}}, {"quantity": "the barrier, as the rise from the reactants to the highest of them, the top and the products, in eV", "methods_and_checks": ["Plane-wave PAW DFT. rev-vdW-DF2 made the structures and vibrations, from starts that learned potentials proposed, and r²SCAN+rVV10, optB88-vdW and RPBE are single points on those structures. optB88-vdW is close kin to rev-vdW-DF2, so their agreement shows little, and RPBE has no dispersion, so it binds large fragments too weakly. A star marks what is adsorbed. Each fragment is alone in its cell on a clean face, where a film that grows is crowded and rough. Energies are electronic, with no zero-point energy unless they say so. Against 15 barriers of small molecules on Ru, Rh, Ir and NiAl, derived from measurements (three are those of functionals that match molecular beams, one of them RPBE), the mean absolute error was 0.41 eV (46% of the mean size) in rev-vdW-DF2, 0.50 (55%) in r²SCAN+rVV10, 0.35 (39%) in optB88-vdW and 0.16 (18%) in RPBE. On average rev-vdW-DF2 put the 7 from the gas 0.56 eV (77%) too low, the 5 splittings on the surface 0.29 eV (31%) too low and the 3 recombinations 0.28 eV (22%) too high. In rev-vdW-DF2, 29 differences between them of over 0.2 eV (0.87 on average) were 58% off, and 86% had the right sign. So rev-vdW-DF2 missed our pass mark (0.2 eV and 25%, with differences under 50% off and 85% right in sign). RPBE met it. Trends between faces are barely tested. No measured case had a halogen, a precursor or a large ligand, or was on Mo or a silicide."], "members": [{"member": "Ir(100)", "rev-vdW-DF2": 0.68, "r²SCAN+rVV10": 0.66, "optB88-vdW": 0.67, "RPBE": 0.65}, {"member": "Rh(100)", "rev-vdW-DF2": 0.8, "r²SCAN+rVV10": 0.79, "optB88-vdW": 0.79, "RPBE": 0.79}, {"member": "Rh(211)", "rev-vdW-DF2": 0.7, "r²SCAN+rVV10": 0.71, "optB88-vdW": 0.7, "RPBE": 0.76}], "agreement": {"margin": 0.05, "all methods but RPBE": {"on_each_member's_sign": {"agree": 3, "disagree": 0}, "on_each_pair's_order": {"agree": 2, "disagree": 0, "too_close_to_tell": 1}}, "all methods": {"on_each_member's_sign": {"agree": 3, "disagree": 0}, "on_each_pair's_order": {"agree": 1, "disagree": 0, "too_close_to_tell": 2}}, "r²SCAN+rVV10 against rev-vdW-DF2": {"on_each_member's_sign": {"agree": 3, "disagree": 0}, "on_each_pair's_order": {"agree": 2, "disagree": 0, "too_close_to_tell": 1}, "mean_difference": -0.00667, "mean_absolute_difference_as_percent_of_the_mean_size": 1.8, "mean_absolute_difference_in_changes_between_members_as_percent_of_their_mean_size": 25.0}, "optB88-vdW against rev-vdW-DF2": {"on_each_member's_sign": {"agree": 3, "disagree": 0}, "on_each_pair's_order": {"agree": 2, "disagree": 0, "too_close_to_tell": 1}, "mean_difference": -0.00667, "mean_absolute_difference_as_percent_of_the_mean_size": 0.9, "mean_absolute_difference_in_changes_between_members_as_percent_of_their_mean_size": 8.3}, "RPBE against rev-vdW-DF2": {"on_each_member's_sign": {"agree": 3, "disagree": 0}, "on_each_pair's_order": {"agree": 1, "disagree": 0, "too_close_to_tell": 2}, "mean_difference": 0.00667, "mean_absolute_difference_as_percent_of_the_mean_size": 4.6, "mean_absolute_difference_in_changes_between_members_as_percent_of_their_mean_size": 75.0}}}]}